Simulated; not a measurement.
{"material": "amorphous Si₅₆B₂₄Sr₂₀ oxide", "nominal_atomic_percent": {"B": 8.96, "O": 62.69, "Si": 20.9, "Sr": 7.46}, "how_its_cells_were_made": "The learned potential PET-MAD-S 1.6 cooled 6 melts of about 100 atoms (starting temperature 4100 to 4300 K) at 110 to 120 K/ps, with its pressure corrected to DFT's, to 45% of their starting temperature, and then to 300 K in a few ps. VASP, in r²SCAN+rVV10 without spin, then relaxed each glass's atoms and volume at 0 K. Springs kept the hot anions from pairing. So fast a quench leaves more disorder than a real glass has, and the composition may really crystallise or unmix.", "cell": "Number 5 of 6. One cell's values scatter about the glass's.", "atoms_in_the_cell": {"B": 8, "O": 62, "Si": 21, "Sr": 8}, "structure": {"method": "A learned potential's quench, last relaxed in r²SCAN+rVV10 by our DFT code.", "cubic_cell_side_angstrom": 11.102, "positions_angstrom": {"B": [[1.45, 2.42, 5.51], [6.06, 4.85, 6.66], [1.58, 3.89, 7.47], [1.25, 6.23, 6.87], [0.78, 10.75, 7.46], [7.96, 7.02, 0.92], [4.15, 3.34, 7.54], [10.2, 6.37, 0.22]], "O": [[9.98, 5.01, 4.71], [1.14, 1.46, 0.45], [3.01, 10.66, 4.34], [5.1, 8.89, 2.63], [1.83, 5.08, 6.56], [4.36, 1.7, 3.7], [1.65, 9.73, 7.79], [0.32, 10.77, 6.18], [8.81, 10.32, 8.68], [0.93, 2.5, 4.31], [5.46, 2.74, 1.58], [2.94, 3.32, 1.97], [9.83, 7.59, 4.17], [2.4, 5.46, 10.25], [4.79, 4.28, 3.63], [9.19, 9.69, 5.68], [7.88, 2.61, 2.62], [4.95, 2.27, 7.88], [0.18, 0.39, 8.43], [7.31, 8.49, 4.27], [9.28, 0.99, 7.01], [3.73, 8.66, 9.3], [9.07, 2.22, 8.97], [5.53, 4.76, 10.02], [3.74, 1.01, 11.07], [7.2, 8.6, 7.62], [6.36, 0.02, 8.03], [2.56, 10.59, 1.68], [9.73, 0.87, 4.46], [7.25, 5.87, 0.7], [0.99, 6.2, 3.64], [1.36, 6.77, 8.16], [3.35, 6.24, 2.31], [3.71, 0.04, 8.36], [7.06, 4.16, 6.15], [1.96, 10.37, 10.27], [2.88, 3.44, 8.05], [10.08, 2.93, 0.16], [6.16, 6.24, 6.96], [0.63, 4.34, 8.56], [2.06, 8.5, 3.21], [10.46, 5.57, 1.21], [0.59, 10.6, 3.33], [4.85, 0.43, 5.97], [3.51, 6.6, 4.63], [8.86, 6.5, 7.36], [0.85, 2.94, 6.68], [10.89, 6.46, 10.08], [7.46, 2.34, 11.1], [9.24, 9.87, 3.04], [7.47, 7.95, 1.8], [9.13, 7.34, 0.27], [4.74, 4.44, 6.95], [5.95, 6.48, 3.4], [7.06, 6.71, 9.33], [9.95, 0.44, 10.41], [10.07, 0.87, 1.78], [8.3, 4.49, 9.84], [6.79, 9.53, 10.13], [2.69, 1.81, 5.79], [0.38, 6.93, 6.05], [6.79, 0.34, 1.48]], "Si": [[7.39, 6.98, 7.75], [4.96, 0.67, 7.57], [4.45, 5.85, 3.49], [2.36, 0.36, 0.3], [10.63, 1.42, 0.37], [8.69, 3.0, 10.35], [6.34, 8.05, 3.03], [9.87, 0.09, 5.85], [2.83, 9.91, 8.95], [2.11, 10.11, 3.15], [3.71, 0.9, 4.92], [2.4, 6.98, 3.45], [10.23, 0.07, 3.16], [6.96, 5.37, 10.25], [10.78, 6.36, 4.64], [7.19, 9.88, 8.64], [6.93, 1.94, 1.54], [4.3, 2.97, 2.7], [8.87, 8.88, 4.3], [1.07, 5.66, 9.43], [9.66, 0.68, 8.67]], "Sr": [[3.71, 3.37, 10.71], [4.14, 6.43, 8.71], [7.67, 4.54, 3.79], [9.49, 3.92, 7.0], [0.64, 3.9, 2.46], [8.49, 10.01, 0.6], [5.01, 10.07, 0.56], [10.37, 8.21, 8.01]]}}, "density": {"method": "The volume that VASP's r²SCAN+rVV10 gave after the learned potential's quench.", "known_error": "It was 4% from the measured density (root mean square) in 45 oxide glasses and dense films.", "g_per_cm3": 2.87}, "thermal_conductivity": {"method": "Calculated by the harmonic theory of Allen and Feldman, in r²SCAN+rVV10 without spin, by our plane-wave PAW DFT code. That relaxed the cell's atoms again at its volume, to 0.003 eV/Å, and found its force constants by perturbation theory, at 500 eV and Γ. They were interpolated to 4×4×4 wavevectors, with the long-ranged forces of the Born charges. A mode's diffusivity sums its couplings to the others by the heat flux, and we gave that sum's delta function a Gaussian's standard deviation of 1.5 meV, which is four spacings of the lower half of the modes. The modes have Bose–Einstein statistics, and the structure is frozen at every temperature. Anharmonicity, the long free paths of sound waves, any electrons' heat and a film's interfaces are left out.", "known_error": "It usually reads low, and it failed its check on films. For about 55 bulk oxide glasses at room temperature, it gave a median 0.8 of the measured value, and 0.65 to 1.1 for eight in ten. About a quarter of those were measured as diffusivities, which we multiplied by our own heat capacities. For 19 oxide and nitride films the median was 0.8 too, but that range was 0.5 to 1.6, and it predicted the changes between one laboratory's films no better than assuming none. In–Zn and In–Ga–Zn oxides read 0.45 to 0.75, and no oxide of Hf or Zr could be checked. Other temperatures are nearly unchecked, and the cold values can be much lower still, as Si₃N₄'s was at 100 K.", "at_300_k_w_per_m_k": 0.693, "along_x_y_and_z_at_300_k_w_per_m_k": [0.745, 0.691, 0.642], "by_temperature_w_per_m_k": {"100 K": 0.374, "150 K": 0.496, "200 K": 0.582, "250 K": 0.645, "300 K": 0.693, "400 K": 0.76, "500 K": 0.803, "600 K": 0.831}}, "dielectric_response": {"method": "Perturbation theory in r²SCAN+rVV10 by our DFT code, on a shifted 2×2×2 mesh, with the ions' part from the harmonic modes at Γ. One soft mode can dominate that part in a cell.", "known_error": "These weren't themselves checked against measurements. In 356 oxide cells both constants were a median 2% above those of a method in VASP, whose static constant erred by about 25% against measured oxides. That one was 1.6 to 1.8 times too high for five of nine films with much La or Zr, and only 0.4 to 0.6 of the four highest measured constants, those of Nb₂O₅, SrTa₂O₆, LaLuO₃ and a bismuth borate.", "electronic_dielectric_constant": 2.43, "static_dielectric_constant": 6.28, "mean_born_charges_e": {"B": 2.16, "O": -1.67, "Si": 3.17, "Sr": 2.43}}, "run_times": ["r²SCAN+rVV10 relaxation, perturbation theory with a field and Allen–Feldman sums in our DFT code (99 atoms): 481 s on 16 vCPUs (AMD EPYC)."]}